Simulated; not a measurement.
{"film": "amorphous In–Ga–Zn oxide (In:Ga:Zn = 3:1:2)", "defect": "an oxygen vacancy", "method": "Plane-wave PAW DFT in VASP 6.6.1, with the potentials In_d, Ga_d_GW, Zn, O and H, at 450 eV, in a periodic amorphous cell of about 72 metal atoms, made self-consistent at the one k-point (¼, ¼, ¼). Each run begins with a rough one in PBEsol, which in a charged cell gives a BRMIX warning, as it starts from neutral atoms. Every run is a single point at a structure that r²SCAN relaxed in our DFT code, in a cell that a learned potential had quenched. A defect's structure is a minimum from a search about one site. It needn't be the lowest there, nor its charge the stable one. The cell has one defect for about 100 O, and a uniform background cancels any charge. Its O are matched to the perfect film's by the least movement, which also names any vacant site, and a distance from the defect is from the nearest of that site and its H. r²SCAN and LAK are meta-GGAs, and HSE06 is a screened hybrid. A hyperfine coupling, as ESR or ENDOR sees it, is between the cell's one unpaired electron and a nucleus, with the atoms at rest, scalar relativity and no spin–orbit coupling. It has an isotropic (Fermi contact) part and a dipolar one, and its principal values include both. The core's polarisation is included for O, and left out for the metals. The nuclear g-factors are 5.586 for ¹H, −0.758 for ¹⁷O, 1.231 for ¹¹⁵In, 1.344 for ⁶⁹Ga and 0.350 for ⁶⁷Zn, from PySCF's table. An atom's spin is that within its own sphere, so the atoms' spins add up to less than one, and H's small sphere holds only about 37% of a neutral H atom's. The spread is the share of the atoms over which the spin lies, by the participation ratio of their spins' sizes. The pattern's standard deviation is that in field of all the ESR lines together, resolved splittings included, from the couplings of all the cell's In, Ga and H, taken as those isotopes, over all directions, at a g of 2 and in a much greater field. It isn't one line's width, and where one nucleus gives most of it, ESR may see separate lines. In, Ga and Zn count as bonded to O within 2.65, 2.35 and 2.5 Å, and to H within 2.45, 2.2 and 2.25, and H to O within 1.3.", "film's_making": "The film is modelled by 7 cubic, periodic and stoichiometric cells of 168 atoms, with no surface and no hydrogen of their own. A learned potential cooled each from a melt, at 10 K/ps from 1,900 to 700 K, at no pressure. 1 more of this film's cells was dropped for beginning to crystallise. r²SCAN relaxed the cells to zero pressure, though a cube keeps a shear stress of about 1 GPa, and aged them: it put a vacancy (neutral, and +2) or a proton at each O, or a hydride beside each metal atom, relaxed, undid that and relaxed again, and kept any form that was over 0.04 eV lower with no O–O or metal–metal bond. A wider search can still find lower ones. A sputtered or ALD film isn't made so, and its structure may differ.", "known_errors": "Such a form is almost never the stable one, and many sites have none. Of about 2,100, 99% lay over the mean of the two neighbouring charges in HSE06, and a neutral H atom by 1.7 to 3.2 eV. In eight small radicals in r²SCAN, each element's largest principal values were on average within 3% of those of PySCF with all electrons. In another, whose spin lies in a p orbital of O, r²SCAN's isotropic part there was 50% too large, and HSE06's 4%. At a Zn with spin in its d shell, the core's term that is left out can exceed the isotropic coupling. In six defects' cells in r²SCAN, four k-points moved the largest isotropic coupling by at most 3%, though in three the gap closed, so a larger cell, which wasn't tried, might not hold the electron so. LAK's and HSE06's values are at r²SCAN's structure, and would differ at their own. No second code has repeated a film.", "lab_check": "Against the largest principal values at ten nuclei, of interstitial Zn in ZnSe, H in CaF₂, muonium in MgO and the radicals ZnH, GaO and InO, HSE06's median miss was 5%, with eight within 30%, which passes our bars of 15% and three quarters. r²SCAN's was 5%, and LAK's 6%. But the only Ga and In among them, in GaO and InO, were 46 and 68% too small in HSE06, 30 and 44% in r²SCAN, and 10 and 12% in LAK. We found no measured coupling of a vacancy, or in a film.", "series": "Hyperfine couplings: oxygen vacancies in amorphous In–Ga–Zn oxide (In:Ga:Zn = 3:1:2)", "cell": {"name": "cell 2, site 140", "atoms_with_no_defect": "In36 Ga12 Zn24 O96", "side_Å": 12.87, "film's_density_g/cm³": 6.19}, "charge": "+1", "metals_about_the_vacant_site_in_the_perfect_film": "InGa2Zn", "atoms_within_4_Å_of_the_defect_or_described_below,_by_their_numbers_in_this_cell,_xyz_in_Å": "the vacant site: 0.00 0.00 0.00; O 78: 1.23 0.88 -0.41; In 0: -1.13 -1.41 0.25; Ga 47: -0.37 1.83 -0.89; Zn 64: 1.45 0.25 1.50; Ga 36: 1.60 -0.67 -1.42; O 164: -2.02 1.22 -0.41; O 87: 1.79 -2.02 -0.27; O 132: 0.30 -0.83 -2.67; O 148: -1.53 -1.20 2.33; O 154: 0.14 3.17 0.29; O 121: 1.43 -1.31 2.76; O 126: 1.17 1.74 2.71; O 130: -1.74 1.57 2.59; O 150: -0.26 2.26 -2.65; O 106: -0.43 -3.40 0.78; O 77: -2.96 -2.18 -0.26; O 153: 3.53 -0.17 1.14; In 35: 1.56 -3.07 1.50; Zn 70: 0.23 0.76 -3.78; O 122: 3.39 -0.53 -2.01; In 14: 2.18 3.34 -0.09; In 12: -1.77 -4.87 1.42; In 4: -3.57 1.62 -1.79", "about_this_form": ["In r²SCAN this form's highest filled level lies over the conduction edge or within 0.6 eV of it, so in a larger cell the band may take its electrons."], "electrons": "one more than O²⁻, OH⁻, H⁻ and H₂ need", "spin's_spread": {"r²SCAN": 0.045, "LAK": 0.035, "HSE06": 0.029}, "atom_with_the_most_spin_in_its_sphere": {"r²SCAN": "In 0", "LAK": "In 0", "HSE06": "In 0"}, "nuclei,_which_are_any_H_and_the_atoms_with_the_most_spin_or_contact_density": [{"nucleus": "¹¹⁵In of atom 0", "neighbours": "O at 2.05, 2.13 and 2.18 Å; nearest metal Zn at 2.91 Å", "from_the_defect_Å": 1.82, "in_the_perfect_film": "O at 2.08, 2.11, 2.14, 2.17, 2.43 and 2.48 Å; nearest metal Ga at 2.91 Å", "moved_from_there_Å": 1.01, "spin_in_s,_p_and_d": {"r²SCAN": "0.164 0.084 -0.006", "LAK": "0.192 0.100 -0.011", "HSE06": "0.206 0.090 -0.003"}, "isotropic_coupling_MHz": {"r²SCAN": 5166, "LAK": 5934, "HSE06": 5913}, "principal_values_MHz": {"r²SCAN": [5087, 5089, 5323], "LAK": [5838, 5840, 6123], "HSE06": [5819, 5823, 6096]}}, {"nucleus": "¹⁷O of atom 148", "neighbours_(and_how_many_O_each_metal_has)": "Zn at 1.97 Å (4 O), Zn at 2.02 Å (5 O), In at 2.13 Å (3 O), Ga at 2.13 Å (5 O)", "from_the_defect_Å": 3.03, "in_the_perfect_film": "Zn at 1.97 Å (4 O), Zn at 1.99 Å (5 O), Zn at 2.00 Å (4 O), Ga at 2.04 Å (5 O)", "moved_from_there_Å": 0.29, "spin_in_s,_p_and_d": {"r²SCAN": "0.005 0.049 0.000", "LAK": "0.005 0.055 0.000", "HSE06": "0.006 0.054 0.000"}, "isotropic_coupling_MHz": {"r²SCAN": -42.3, "LAK": -45.0, "HSE06": -47.8}, "principal_values_MHz": {"r²SCAN": [-32.5, -32.9, -61.5], "LAK": [-34.8, -35.1, -65.1], "HSE06": [-36.8, -36.9, -69.6]}}, {"nucleus": "¹⁷O of atom 77", "neighbours_(and_how_many_O_each_metal_has)": "Ga at 1.94 Å (6 O), Zn at 1.99 Å (5 O), In at 2.05 Å (3 O), Zn at 2.33 Å (5 O)", "from_the_defect_Å": 3.69, "in_the_perfect_film": "Ga at 1.97 Å (6 O), Zn at 2.06 Å (5 O), In at 2.08 Å (6 O), Zn at 2.17 Å (5 O)", "moved_from_there_Å": 0.16, "spin_in_s,_p_and_d": {"r²SCAN": "0.003 0.033 0.000", "LAK": "0.003 0.038 0.000", "HSE06": "0.004 0.036 0.000"}, "isotropic_coupling_MHz": {"r²SCAN": -27.0, "LAK": -28.0, "HSE06": -29.8}, "principal_values_MHz": {"r²SCAN": [-20.2, -20.3, -40.4], "LAK": [-20.8, -21.0, -42.4], "HSE06": [-22.3, -22.4, -44.7]}}, {"nucleus": "⁶⁷Zn of atom 64", "neighbours": "O at 1.94, 2.01, 2.02 and 2.15 Å; nearest metal In at 3.02 Å", "from_the_defect_Å": 2.1, "in_the_perfect_film": "O at 1.93, 1.99, 2.00 and 2.12 Å; nearest metal Zn at 2.78 Å", "moved_from_there_Å": 1.36, "spin_in_s,_p_and_d": {"r²SCAN": "0.003 0.002 0.003", "LAK": "0.002 0.001 0.004", "HSE06": "0.004 0.002 0.003"}, "isotropic_coupling_MHz": {"r²SCAN": 14.7, "LAK": 9.1, "HSE06": 15.9}, "principal_values_MHz": {"r²SCAN": [13.6, 14.1, 16.4], "LAK": [7.8, 8.4, 11.1], "HSE06": [14.7, 15.2, 17.8]}}, {"nucleus": "¹¹⁵In of atom 12", "neighbours": "O at 2.09, 2.12, 2.15, 2.16 and 2.16 Å; nearest metal In at 3.17 Å", "from_the_defect_Å": 5.38, "in_the_perfect_film": "O at 2.07, 2.12, 2.14, 2.15 and 2.16 Å; nearest metal In at 3.16 Å", "moved_from_there_Å": 0.02, "spin_in_s,_p_and_d": {"r²SCAN": "0.004 0.001 0.000", "LAK": "0.003 0.001 0.000", "HSE06": "0.004 0.001 0.000"}, "isotropic_coupling_MHz": {"r²SCAN": 123, "LAK": 96, "HSE06": 112}, "principal_values_MHz": {"r²SCAN": [122, 122, 126], "LAK": [95, 95, 99], "HSE06": [110, 111, 116]}}, {"nucleus": "¹¹⁵In of atom 4", "neighbours": "O at 2.08, 2.09, 2.11, 2.12 and 2.25 Å; nearest metal Ga at 3.12 Å", "from_the_defect_Å": 4.31, "in_the_perfect_film": "O at 2.01, 2.08, 2.12, 2.15 and 2.22 Å; nearest metal Ga at 3.06 Å", "moved_from_there_Å": 0.26, "spin_in_s,_p_and_d": {"r²SCAN": "0.004 0.001 0.000", "LAK": "0.003 0.001 0.000", "HSE06": "0.004 0.001 0.000"}, "isotropic_coupling_MHz": {"r²SCAN": 113, "LAK": 87, "HSE06": 98}, "principal_values_MHz": {"r²SCAN": [111, 112, 117], "LAK": [85, 86, 91], "HSE06": [96, 96, 102]}}, {"nucleus": "¹¹⁵In of atom 14", "neighbours": "O at 2.02, 2.04, 2.05 and 2.08 Å; nearest metal Zn at 3.01 Å", "from_the_defect_Å": 3.99, "in_the_perfect_film": "O at 2.04, 2.08, 2.08, 2.09 and 2.17 Å; nearest metal Zn at 2.87 Å", "moved_from_there_Å": 0.13, "spin_in_s,_p_and_d": {"r²SCAN": "0.004 0.001 0.000", "LAK": "0.003 0.001 0.000", "HSE06": "0.003 0.001 0.000"}, "isotropic_coupling_MHz": {"r²SCAN": 116, "LAK": 82, "HSE06": 88}, "principal_values_MHz": {"r²SCAN": [114, 115, 120], "LAK": [80, 80, 85], "HSE06": [86, 86, 91]}}], "ESR_pattern's_standard_deviation_mT": {"whole": {"r²SCAN": 531.3, "LAK": 609.4, "HSE06": 607.3}, "without_the_nucleus_that_adds_most": {"r²SCAN": 32.8, "LAK": 22.1, "HSE06": 24.2}}, "run_times": ["r²SCAN single point with spin, and hyperfine couplings, in VASP (167 atoms): 2,079 s on 16 vCPUs (Intel Xeon).", "LAK single point with spin, and hyperfine couplings, in VASP (167 atoms): 2,137 s on 16 vCPUs (AMD EPYC).", "HSE06 single point with spin, and hyperfine couplings, in VASP (167 atoms): 3,544 s on 32 vCPUs (AMD EPYC)."]}